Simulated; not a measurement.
{"formula": "Al2SiS", "space_group": "I-42d", "property": "vacancy", "of": {"defect": "Si vacancy", "charge": 0}, "method": {"name": "r²SCAN supercell, relaxed in a fixed cell", "program": "dft", "known_error": "In 25 pure metals the vacancy's energy was 0.3 eV from the measured one on average and up to 1.1 eV off, and five vacancies other than O's in compounds with a gap were 0.2 to 1.1 eV too low; no alloy or metallic compound was checked, and of magnetic compounds only two oxides, whose O vacancies were 0.3 and 0.9 eV too high."}, "notes": ["It is in a supercell of 64 atoms that repeats every 11.1 Å.", "Only the neutral defect was calculated, though in a crystal with a gap a charged one may cost less.", "The remaining notes are on the crystal's structure and ground state.", "The gap in r²SCAN is typically 20 to 30% too narrow, by our tests."], "caution": "Some of these results are doubtful; see the notes after them.", "structure": {"cell": {"a": 5.545, "c": 11.265}, "sites": [["Al", "8d", 0.2469, 0.25, 0.125], ["Si", "4a", 0, 0, 0], ["S", "4b", 0, 0, 0.5]], "relaxed_in": "r²SCAN", "starting_structure": "a calculated one from the Alexandria database"}, "values": {"formation_energy_with_its_atom_put_in_its_element_eV": 2.21, "element_as": "Si (space group Fd-3m)", "change_of_net_moment_muB": 0.0}, "ground_state": {"method": "r²SCAN", "program": "dft", "energy_above_hull_meV_per_atom": 77, "magnetic_order": "none"}, "notes_on_the_results": {"notes": ["With no atom moved, it would take 4.19 eV in a run without spin, and perhaps far less with spin.", "Relaxing moves the nearest atoms: 4 Al by 0.13 to 0.24 Å inwards. That counts only the distance from the site, and the whole move is up to 1.11 Å. The distances that shorten by 0.4 Å or more, to under 3.6 Å, are 2 Al–Al from 3.94 to 2.68 Å and 4 Al–Al from 3.93 to 3.27 Å.", "The crystal's gap in r²SCAN is 1.42 eV, and the vacancy leaves no level deep in it, and no free electrons or holes. Its empty levels lie down to about 0.2 eV under the conduction band, and its filled levels lie in the valence band or near it, so any electrons that it frees lie that low, which doesn't rule out a deep donor.", "A learned potential (PET-OMat) gave DFT its first guess. It also pushed the atoms around this vacancy to look for other minima, and the lowest that it reached in that way led DFT to the form that counts. Such a search can miss a still lower one. Also relaxed: the same site from its first guess, 0.77 eV higher (its largest move is Al's 0.42 Å and its shortest new contact is Al–Al at 3.23 Å).", "The crystal lies above a mixture that has elemental Si, so Si's chemical potential in it may be above the element's, which would raise the energy by as much."]}, "run_times": {"this_property": ["The learned potential PET-OMat, relaxations of a supercell with a vacancy (63 atoms, 1 defect position): 31 s on 16 vCPUs (Intel Xeon).", "r²SCAN relaxation in a fixed cell, 6 runs (9 k-points): from 15 s (64 atoms, 5 steps) to 50 s (63 atoms, spin-polarised, 5 steps) on 16 vCPUs (Intel Xeon), summing to 2.9 min.", "r²SCAN single point, 12 runs (63 atoms): from 9 s (16 k-points) to 73 s (9 k-points, spin-polarised) on 16 vCPUs, summing to 6.1 min.", "r²SCAN single point, 2 runs (8 atoms): 8 s (72 k-points) and 9 s (128 k-points) on 4 vCPUs (Intel Xeon).", "Together these used 2.6 vCPU-hours.", "Its runs, timed or not, include those on the perfect crystal, but not any shared ones behind its element's energy."]}}